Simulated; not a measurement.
{"formula": "Mg2GeS4", "space_group": "Pnma", "property": "refractive index and optical absorption", "method": {"name": "r²SCAN by independent particles, moved to HSE06's gap, without excitons, local fields, phonons or spin–orbit coupling", "program": "dft", "known_error": "In our tests on 54 crystals with direct gaps over 1.2 eV, it missed the refractive index measured below the gap by 3% on average, while Abbe numbers were about a quarter too high, and absorption near the edge was often only half the measured."}, "notes": ["The onsets share the error of HSE06's gap. In our tests on 150 semiconductors to which it gave 1 to 4 eV, HSE06 missed the measured gap by 0.3 eV on average, and was up to about 1 eV too narrow in ionic ones.", "The remaining notes are on the crystal's structure and ground state.", "The gap in r²SCAN is typically 20 to 30% too narrow, by our tests."], "values": {"refractive_index_at_long_wavelengths": 2.23, "electronic_permittivity": 4.99, "refractive_index_at_589_nm": 2.32, "refractive_index_at_589_nm_by_polarisation": {"along a": 2.28, "along b": 2.27, "along c": 2.4}, "birefringence_at_long_wavelengths": 0.108, "birefringence_at_589_nm": 0.124, "abbe_number": 21, "onset_of_direct_absorption_at_1_per_μm_eV": 3.96, "onset_above_band_gap_eV": 0.46, "onset_of_direct_absorption_at_10_per_μm_eV": 4.33, "direct_absorption_at_589_nm_per_μm": 0, "efficiency_of_an_ideal_solar_cell_0.5_μm_thick_by_direct_absorption_percent": 0.1}, "structure": {"cell": {"a": 12.83, "b": 7.463, "c": 6.024}, "sites": [["Mg", "4a", 0, 0, 0], ["Mg", "4c", 0.2307, 0.25, 0.4957], ["Ge", "4c", 0.4107, 0.25, 0.913], ["S", "4c", 0.0685, 0.25, 0.744], ["S", "4c", 0.4075, 0.25, 0.2763], ["S", "8d", 0.167, 0.5179, 0.2492]], "relaxed_in": "r²SCAN", "starting_structure": "a calculated one from the Materials Project"}, "ground_state": {"method": "r²SCAN", "program": "dft", "energy_above_hull_meV_per_atom": 0, "magnetic_order": "none"}, "notes_on_the_results": {"notes": ["Every transition is moved up by 0.69 eV, which makes the least direct gap 3.61 eV, as in HSE06. The band gap in HSE06 is 3.49 eV, and without phonons nothing is absorbed between the two.", "The transition across r²SCAN's least direct gap, at Γ, is forbidden or nearly so: its Kane energy 2|p|²/m is under 0.01 eV. The first transition at that point whose mean Kane energy is 1 eV or more lies 0.39 eV higher.", "Direct absorption that is under 1 per μm, but can still matter in a thick piece, begins at the least direct gap of 3.61 eV.", "Some polarisation reaches 1 per μm at 3.90 eV, and at 4.12 eV all of them do, a spread of 0.22 eV. By axis, it is first reached at 3.98 eV along a, 3.90 eV along b and 4.12 eV along c.", "Up to 11 eV, the mean ε₂, smoothed, has peaks of 8.9 at 7.0 eV and 9.2 at 7.9 eV."]}, "run_times": {"this_property": ["HSE06 single point with band energies (28 atoms, 18 k-points, bands at 1 k-point): 33 s on 32 vCPUs (AMD EPYC).", "r²SCAN single point with independent-particle optics, 2 runs (28 atoms, 36 k-points): 34 s (1 k-point for the optics, 51 empty bands) and 14 min (110 empty bands) on 4 vCPUs (AMD EPYC).", "Together these used 77 vCPU-minutes."]}}